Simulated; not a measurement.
{"formula": "Gd7Pd3", "space_group": "P6_3mc", "property": "orbital make-up of the electronic states", "method": {"name": "r²SCAN, with Löwdin's projections of the states", "program": "our DFT code", "known_error": "In our tests on 61 crystals, our DFT code and VASP agreed within 0.05 eV on a centre and 1 point on a share nine times in ten, but another choice of orbitals often changes a share by 10 to 60% of itself, and typically moves a centre by 0.1 eV, or by 0.3 for an early metal's d and 0.7 for a metal's p."}, "notes": ["Our DFT code projects the states on free atoms' orbitals, made orthogonal by Löwdin's method, and our own script averages over energy, so counts and shares are approximate.", "A shell's centre is the mean energy of the middle 80% of its filled states, over all its element's atoms, and its marks are the means around their 10% and 90% points. Its count includes its share of the bonds, so a formally empty shell has one too.", "r²SCAN puts Gd's filled 4f states about 3 eV too high, and its empty ones too low.", "Energies are from the Fermi level, and states are counted down to −12 eV, or −17 for Gd 5d. A shell may have gaps between its marks, so its centre is a mean and needn't be a level. Weight in a distant band can pull a mark far out, and the centre too.", "Densities of states are of both spins, and are converged to about 5%, except beside narrow peaks and in dips. Those at the Fermi level are averaged over about 0.1 eV, so beside a steep edge they take in its tail.", "The rest of the states lies in shells that aren't named, such as most elements' outer s, or in no orbital, as between the atoms. Most metals' empty p shells aren't projected on, so their neighbours' counts and shares take in part of that weight.", "The d shell of Gd is wide enough to take in part of the neighbours' states, so its weight in the filled states and at the Fermi level can be too high.", "These states are calculated without spin–orbit coupling, which would split Gd 4f.", "The remaining notes are on the crystal's structure and ground state.", "r²SCAN can choose the wrong magnetic order in a metal."], "values": {"filled_shells": {"Gd 5d": {"electrons_per_atom": 2.1, "centre_eV": -1.65, "lower_mark_eV": -3.9, "upper_mark_eV": -0.3}, "Gd 4f": {"electrons_per_atom": 7.0, "centre_eV": -5.73, "lower_mark_eV": -5.8, "upper_mark_eV": -5.6}, "Pd 4d": {"electrons_per_atom": 9.2, "centre_eV": -3.67, "lower_mark_eV": -4.0, "upper_mark_eV": -3.2}}, "states_at_the_fermi_level_per_eV_per_atom": 0.64, "mean_states_per_eV_per_atom_in_ranges_from_the_fermi_level": {"−1.5 to 0 eV": 0.74, "−0.3 to 0 eV": 0.58, "0 to 0.3 eV": 0.92, "0 to 1.5 eV": 2.66}, "shares_at_the_fermi_level_percent": {"Gd 5d": 73, "Pd 4d": 4, "Gd 4f": 3, "the rest": 21}, "states_at_the_fermi_level_per_eV_per_atom_of_its_element": {"Gd 5d": 0.67, "Gd 4f": 0.025, "Pd 4d": 0.083}}, "structure": {"cell": {"a": 10.028, "c": 6.357}, "sites": [["Gd", "2b", "1/3", "2/3", 0], ["Gd", "6c", 0.1283, 0.8717, 0.1899], ["Gd", "6c", 0.4602, 0.5398, 0.5024], ["Pd", "6c", 0.1885, 0.8115, 0.7605]], "relaxed_in": "r²SCAN", "starting_structure": "a measured one from the Crystallography Open Database"}, "ground_state": {"method": "r²SCAN", "program": "our DFT code", "energy_above_hull_meV_per_atom": 0, "magnetic_order": "ferromagnetic"}, "notes_on_the_results": {"notes": ["Within 1.5 eV of the Fermi level the density of states, per eV and atom and averaged over about 0.1 eV, is highest (10.50) at the upper end of that range. Within 1.5 eV of the Fermi level it is lowest (0.47) at the lower end of that range."]}, "run_times": {"this_property": ["Our DFT code, r²SCAN single point with density of states (20 atoms, 96 k-points, 704-point k-mesh for the density of states, spin-polarised): 5.8 min on 16 vCPUs (AMD EPYC)."]}}